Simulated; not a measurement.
{"formula": "Cs3BaMg2F9", "space_group": "P-3m1", "property": "refractive index and optical absorption", "method": {"name": "r²SCAN by independent particles, moved to HSE06's gap, without excitons, local fields, phonons or spin–orbit coupling", "program": "dft", "known_error": "In our tests on 54 crystals with direct gaps over 1.2 eV, it missed the refractive index measured below the gap by 3% on average, while Abbe numbers were about a quarter too high, and absorption near the edge was often only half the measured."}, "notes": ["The onsets rest on HSE06's gap, which is too narrow in such halides, and leave out excitons, which lower a real edge and so take back part of that error. In our tests on five, that gap lay from 1.5 eV under the measured edge of absorption to 0.3 above it.", "The remaining notes are on the crystal's structure and ground state.", "The gap of a halide in r²SCAN is typically 25 to 35% too narrow, by our tests."], "structure": {"cell": {"a": 6.218, "c": 7.8}, "sites": [["Cs", "1a", 0, 0, 0], ["Cs", "2d", "1/3", "2/3", 0.321], ["Ba", "1b", 0, 0, 0.5], ["Mg", "2d", "1/3", "2/3", 0.8544], ["F", "3e", 0.5, 0, 0], ["F", "6i", 0.1851, 0.8149, 0.7022]], "relaxed_in": "r²SCAN", "starting_structure": "a calculated one from the Alexandria database"}, "values": {"refractive_index_at_long_wavelengths": 1.53, "electronic_permittivity": 2.33, "refractive_index_at_589_nm": 1.53, "refractive_index_at_589_nm_by_polarisation": {"across c": 1.53, "along c": 1.54}, "birefringence_at_long_wavelengths": 0.002, "birefringence_at_589_nm": 0.003, "abbe_number": 89, "onset_of_direct_absorption_at_1_per_μm_eV": 9.02, "onset_above_band_gap_eV": 0.2, "onset_of_direct_absorption_at_10_per_μm_eV": 9.67, "direct_absorption_at_589_nm_per_μm": 0, "efficiency_of_an_ideal_solar_cell_0.5_μm_thick_by_direct_absorption_percent": 0.0}, "ground_state": {"method": "r²SCAN", "program": "dft", "energy_above_hull_meV_per_atom": 44, "magnetic_order": "none"}, "notes_on_the_results": {"notes": ["Every transition is moved up by 1.17 eV, which makes the least direct gap 8.97 eV, as in HSE06. The band gap in HSE06 is 8.82 eV, and without phonons nothing is absorbed between the two.", "The transition across r²SCAN's least direct gap, at Γ, is allowed: its Kane energy 2|p|²/m is 4.28 eV, as a mean over polarisations (6.4 across c and 0.00 along c). That is summed over the 5 transitions within about 0.03 eV of the lowest. Another strong transition lies only 0.07 eV higher, and isn't counted.", "The polarisations' onsets lie close together: their spread, from where one reaches 1 per μm to where all do, is 0.04 eV.", "Up to 16 eV, the mean ε₂, smoothed by 0.1 eV, has peaks of 2.7 at 11.7 eV, 3.8 at 14.4 eV and 3.3 at 15.5 eV."]}, "run_times": {"this_property": ["HSE06 single point with band energies (15 atoms, 18 k-points, bands at 2 k-points): 18 s on 16 vCPUs (Intel Xeon).", "r²SCAN single point with independent-particle optics (15 atoms, 100 k-points, 130 bands, k·p interpolation between the k-points): 96 s on 4 vCPUs (Intel Xeon).", "r²SCAN single point with independent-particle optics (15 atoms, 100 k-points, 1 k-point for the optics, 47 empty bands): 21 s on 4 vCPUs (Intel Xeon).", "Together these used 13 vCPU-minutes."]}}